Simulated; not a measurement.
{"formula": "KRuBr5", "space_group": "P-1", "property": "Bader charges", "method": {"name": "r²SCAN+rVV10, with Bader's analysis of the density", "program": "our DFT code", "known_error": "In our tests on over 100 crystals, our DFT code's and VASP's mean charges of an element differed by 0.01 e in the median, and by about 0.3 e at most, in perchlorates, where our DFT code's match a calculation with all the electrons."}, "notes": ["Sites are numbered by element in the order of the structure's list, and are given only where an element's atoms differ by 0.05 e or more.", "A Bader charge is not an oxidation state: in a salt it's usually smaller, and in an alloy it also counts how the atoms share the space.", "Our own script averages the atoms' charges, and gives any maximum of the density on a bond between two like atoms of a non-metal or metalloid to those atoms.", "The remaining notes are on the crystal's structure and ground state.", "Without a U, the gap in r²SCAN+rVV10 of a compound with moments on an open d shell can be several times too narrow.", "r²SCAN+rVV10 can choose the wrong magnetic order, or give one to a crystal that really has none."], "caution": "The crystal's structure or ground state is in some doubt; see the notes after the results.", "structure": {"cell": {"a": 7.1, "b": 7.116, "c": 9.14, "alpha": 97.5, "beta": 105.85, "gamma": 110.39}, "sites": [["K", "2i", 0.2584, 0.6004, 0.3054], ["Ru", "1a", 0, 0, 0], ["Ru", "1b", 0, 0, 0.5], ["Br", "2i", 0.1738, 0.0656, 0.2938], ["Br", "2i", 0.1766, 0.7568, 0.9674], ["Br", "2i", 0.1909, 0.3821, 0.6201], ["Br", "2i", 0.3152, 0.9488, 0.6462], ["Br", "2i", 0.3207, 0.2875, 0.0157]], "relaxed_in": "r²SCAN+rVV10", "starting_structure": "a calculated one from the Alexandria database"}, "values": {"mean_charges_e": {"K": 0.86, "Ru": 1.07, "Br": -0.39}, "charges_of_unlike_sites_e": {"Br1": -0.33, "Br2": -0.43, "Br3": -0.46, "Br4": -0.38, "Br5": -0.33}, "mean_basin_volumes_Å3": {"K": 22.0, "Ru": 14.2, "Br": 33.1}}, "ground_state": {"method": "r²SCAN+rVV10", "program": "our DFT code", "energy_above_hull_meV_per_atom": 32, "magnetic_order": "antiferromagnetic"}, "notes_on_the_results": {"notes": ["The remaining notes are on the crystal's structure and ground state.", "The crystal's relaxation began in space group C2/c with 14 atoms in the primitive cell, and didn't keep that symmetry.", "The ground state leaves out spin–orbit coupling, which is strong on Ru, and can change or remove the moments, and with them the order and any gap."]}, "run_times": {"this_property": ["Our DFT code, r²SCAN+rVV10 single point with Bader charges (28 atoms, 48 k-points, spin-polarised): 2.5 min on 16 vCPUs (Intel Xeon)."]}}